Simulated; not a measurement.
{"formula": "YbPd3", "space_group": "Pm-3m", "property": "phonon-limited electrical resistivity", "method": {"name": "An attempt at harmonic phonons and their coupling to each spin's electrons by linear response in PBEsol, without spin–orbit coupling, and then at the Boltzmann equation with the spins held as they came out, whose result our own script scales to the converged plasma energies", "program": "dft"}, "notes": ["Magnons and disorder of the spins are left out. They add to the resistivity and mix the two spins' currents, the more so the nearer the ordering temperature is, which isn't calculated here. PBEsol treats the f electrons of Yb as ordinary band electrons, which is wrong where they are nearly localised. Spin–orbit coupling, which mixes the spins, is left out too, and may matter with Yb.", "These numbers are for spins that are held in order, which can itself make directions differ. If the real crystal orders only below 300 K, or not at all, then at 300 K its current isn't polarised, and any disordered moments may scatter more than the phonons do.", "It's in PBEsol since we don't run r²SCAN's linear response on magnets.", "The remaining notes are on the crystal's structure and ground state.", "r²SCAN binds trivalent Yb too weakly, by about 0.6 eV for each Yb atom beyond its usual error, and divalent YbCl₂ by 0.4, in our tests against measurement. It also puts Yb's filled 4f levels too high, which narrows the gap of a compound of divalent Yb or closes it.", "r²SCAN can give a metal moments that are too large, or that the real one lacks, and can choose the wrong order."], "caution": "Some of these results are doubtful; see the notes after them.", "values": {"resistivity_300K_microohm_cm": null}, "structure": {"cell": {"a": 4.076}, "sites": [["Yb", "1a", 0, 0, 0], ["Pd", "3c", 0, 0.5, 0.5]], "relaxed_in": "r²SCAN", "starting_structure": "a measured one from the Crystallography Open Database"}, "ground_state": {"method": "r²SCAN", "program": "dft", "energy_above_hull_meV_per_atom": 0, "magnetic_order": "antiferromagnetic", "kind_of_order_is_decided_in_this_method": false}, "notes_on_the_results": {"notes": ["No value is given. Its moments change by 27% with the smearing and k-points of the linear response, so they are too fragile for it.", "The run's numbers follow all the same. They may be far off.", "The DFT code relaxed the crystal again in PBEsol, starting from the ground state's magnetic order, where its volume is 2.6% smaller. The moments within its atoms' spheres are 28% below the ground state's. Linear response gave its harmonic phonons and their coupling to each spin's electrons, on a mesh that stands for a supercell 11 Å wide.", "With the spins held as they came out, the Boltzmann equation gives a perfect crystal 28.8 μΩ cm from phonons at 300 K. The mean free path, weighted by the current, comes out at 6.58 nm, far over the 2.14 that λ_tr and the carriers' speeds give, so it isn't among the values. A few carriers with next to nowhere to scatter to probably swamp its mean, and may make the resistivity too low. The main carriers' path is so short that a real crystal's resistivity would begin to saturate.", "Carriers, in PBEsol: those of each spin have a plasma energy of 2.13 eV and 1.35 states per eV per atom, with λ = 0.17 and λ_tr = 0.28. λ_tr counts each collision by how much it turns the current.", "The two spins conduct alike along every direction, so the current isn't polarised.", "By Drude's formula, the resistivity is scaled from the plasma energies on the Fermi surface's mesh to the converged ones. On half as many points along each axis of that mesh, it differs by 13%. For a spin that carries much of the current, the density of states on the mesh for the Fermi surface is 13% below the converged one, so λ is probably about as much too low. The phonons' own mesh wasn't refined.", "The remaining notes are on the crystal's structure and ground state.", "The magnetic order is undecided, since the lowest states are too close to rank with confidence."], "on_the_method": {"known_error": "It leaves out magnons and disorder of the spins, and in our tests it gave 0.24 to 0.79 times the measured resistivities of seven magnets that are ordered at 300 K, and Fe's current a polarisation of 21%, against 77% measured in a film (arXiv:2412.20531), but no crystal in those tests has f electrons among its bands. Those runs had passed the checks that this one failed."}}, "run_times": {"this_property": ["PBEsol single point, 2 runs (8 atoms, spin-polarised): 8 s (4×4×4 k-mesh) and 17 s (9×9×9 k-mesh) on 4 vCPUs (Intel Xeon).", "PBEsol relaxation (8 atoms, 7×7×7 k-mesh, spin-polarised, 5 steps): 15 s on 4 vCPUs (Intel Xeon).", "PBEsol DFPT electron–phonon coupling with its ground state and Boltzmann resistivity (8 atoms, 6×6×6 k-mesh, 2×2×2 q-mesh, 14×14×14 fine k- and q-mesh, spin-polarised): 22 min on 60 vCPUs (Intel Xeon).", "Together these used 22 vCPU-hours."]}}